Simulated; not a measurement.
{"series": "Exchange of F in RuF3 with a co-reactant, in the gas", "what_changes": "the co-reactant", "about": "These values are gathered from the members' own records, and the series may have further members that aren't given here. A pair of members is compared in the methods that have both. The methods disagree on it if two put it in opposite orders, each by more than any stated margin, and it's otherwise too close to tell if one is within that margin. Signs are counted likewise. A percentage is null where the mean size is within the margin. Agreement between methods doesn't show that they're right.", "quantities": [{"quantity": "the reaction's enthalpy at 298 K, in kJ/mol", "methods_and_checks": ["Single points, in Gaussian bases, on PBE0-D3(BJ) structures, with shared vibrational and spin–orbit terms. CCSD(T) is in a triple-zeta basis, with MP2's correction to quadruple zeta. A member may never have been made. The check that follows covers only the members that are marked as within it. On 30 measured exchange enthalpies (nearly all the mean, per ligand, of replacing all of a centre's halides, methyls or hydrides with HF or water), ωB97M-V is off by a mean of 5 kJ/mol (11%), and passes the marks that were set beforehand."], "members": [{"member": "H2, which leaves H on the centre and gives H–F", "ωB97M-V": -49.4, "PBE0-D3(BJ)": -53.8, "r²SCAN-D4": -33.2, "ωB97M(2)": -46.4, "CCSD(T)": -65.6}, {"member": "SiH4, which leaves H on the centre and gives SiH3–F", "ωB97M-V": -159.5, "PBE0-D3(BJ)": -153.9, "r²SCAN-D4": -147.4, "ωB97M(2)": -155.9, "CCSD(T)": -177.2}, {"member": "NH3, which leaves NH2 on the centre and gives H–F", "note": "In ωB97M-V the quartet of RuF2(NH2) is only 10 kJ/mol higher, which is too little to be sure of its spin. The DFT code warned of RuF2(NH2) in CCSD(T) (reference not lowest), so that method's value is less sure.", "ωB97M-V": -14.8, "PBE0-D3(BJ)": -15.5, "r²SCAN-D4": -11.1, "ωB97M(2)": -27.5, "CCSD(T)": -33.8}], "agreement": {"margin": 4.0, "all methods": {"on_each_member's_sign": {"agree": 3, "disagree": 0}, "on_each_pair's_order": {"agree": 3, "disagree": 0}}, "PBE0-D3(BJ) against ωB97M-V": {"on_each_member's_sign": {"agree": 3, "disagree": 0}, "on_each_pair's_order": {"agree": 3, "disagree": 0}, "mean_difference": 0.167, "mean_absolute_difference_as_percent_of_the_mean_size": 4.8, "mean_absolute_difference_in_changes_between_members_as_percent_of_their_mean_size": 6.9}, "r²SCAN-D4 against ωB97M-V": {"on_each_member's_sign": {"agree": 3, "disagree": 0}, "on_each_pair's_order": {"agree": 3, "disagree": 0}, "mean_difference": 10.7, "mean_absolute_difference_as_percent_of_the_mean_size": 14.3, "mean_absolute_difference_in_changes_between_members_as_percent_of_their_mean_size": 8.6}, "ωB97M(2) against ωB97M-V": {"on_each_member's_sign": {"agree": 3, "disagree": 0}, "on_each_pair's_order": {"agree": 3, "disagree": 0}, "mean_difference": -2.03, "mean_absolute_difference_as_percent_of_the_mean_size": 8.6, "mean_absolute_difference_in_changes_between_members_as_percent_of_their_mean_size": 11.3}, "CCSD(T) against ωB97M-V": {"on_each_member's_sign": {"agree": 3, "disagree": 0}, "on_each_pair's_order": {"agree": 3, "disagree": 0}, "mean_difference": -17.6, "mean_absolute_difference_as_percent_of_the_mean_size": 23.6, "mean_absolute_difference_in_changes_between_members_as_percent_of_their_mean_size": 1.9}}}, {"quantity": "the saddle point's enthalpy over the separate reactants at 298 K, in kJ/mol", "methods_and_checks": ["Single points, in Gaussian bases, on PBE0-D3(BJ) structures, with shared vibrational and spin–orbit terms. CCSD(T) is in a triple-zeta basis, with MP2's correction to quadruple zeta. A member may never have been made. The check that follows covers only the members that are marked as within it. A check on 9 measured activation energies (of β-hydride elimination from alkyls of B, Al and Ga, and of the decay of SiH4, Si2H6 and GeH4) missed its marks, as only 5 gave a saddle in PBE0. With ωB97M-V added for such saddles, 9 of the same cases give one, and ωB97M-V is off by a mean of 10 kJ/mol (6.3%), and most on Si2H6, whose saddle lies under its products. Its changes between like molecules are 83% off, and too few are clear for a verdict. Any complex of the two reactants isn't calculated here. Where a Lewis acid meets a base such as NH3 or H2O, the barrier from their complex can be higher by 100 kJ/mol or more."], "members": [{"member": "H2, which leaves H on the centre and gives H–F", "note": "Oxidative addition followed by reductive elimination, a common path on a centre with d electrons to spare, wasn't searched.", "ωB97M-V": 43.4, "PBE0-D3(BJ)": 31.7, "r²SCAN-D4": 35.2, "ωB97M(2)": 44.3, "CCSD(T)": 41.9}, {"member": "SiH4, which leaves H on the centre and gives SiH3–F", "note": "The saddle lies below the separate reactants, which first bind to each other. Oxidative addition followed by reductive elimination, a common path on a centre with d electrons to spare, wasn't searched.", "ωB97M-V": -35.4, "PBE0-D3(BJ)": -39.1, "r²SCAN-D4": -40.1, "ωB97M(2)": -33.4, "CCSD(T)": -40.3}, {"member": "NH3, which leaves NH2 on the centre and gives H–F", "note": "The saddle lies below the separate reactants, which first bind to each other. The saddle is a quartet, and leads to products of that spin or to their complex. Reaching the doublet product needs a change of spin, and a saddle in that spin may lie lower. In enthalpy the saddle lies below the separate products, so parting those takes more than this barrier. In ωB97M-V the quartet of RuF2(NH2) is only 10 kJ/mol higher, which is too little to be sure of its spin. Its own record has more doubts.", "ωB97M-V": -45.5, "PBE0-D3(BJ)": -52.6, "r²SCAN-D4": -53.6, "ωB97M(2)": -43.6, "CCSD(T)": -51.5}], "agreement": {"margin": 4.0, "all methods": {"on_each_member's_sign": {"agree": 3, "disagree": 0}, "on_each_pair's_order": {"agree": 3, "disagree": 0}}, "PBE0-D3(BJ) against ωB97M-V": {"on_each_member's_sign": {"agree": 3, "disagree": 0}, "on_each_pair's_order": {"agree": 3, "disagree": 0}, "mean_difference": -7.5, "mean_absolute_difference_as_percent_of_the_mean_size": 18.1, "mean_absolute_difference_in_changes_between_members_as_percent_of_their_mean_size": 9.0}, "r²SCAN-D4 against ωB97M-V": {"on_each_member's_sign": {"agree": 3, "disagree": 0}, "on_each_pair's_order": {"agree": 3, "disagree": 0}, "mean_difference": -7.0, "mean_absolute_difference_as_percent_of_the_mean_size": 16.9, "mean_absolute_difference_in_changes_between_members_as_percent_of_their_mean_size": 3.9}, "ωB97M(2) against ωB97M-V": {"on_each_member's_sign": {"agree": 3, "disagree": 0}, "on_each_pair's_order": {"agree": 3, "disagree": 0}, "mean_difference": 1.6, "mean_absolute_difference_as_percent_of_the_mean_size": 3.9, "mean_absolute_difference_in_changes_between_members_as_percent_of_their_mean_size": 1.2}, "CCSD(T) against ωB97M-V": {"on_each_member's_sign": {"agree": 3, "disagree": 0}, "on_each_pair's_order": {"agree": 3, "disagree": 0}, "mean_difference": -4.13, "mean_absolute_difference_as_percent_of_the_mean_size": 10.0, "mean_absolute_difference_in_changes_between_members_as_percent_of_their_mean_size": 5.1}}}]}